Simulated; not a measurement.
{"formula": "Rb2PdCrS4", "space_group": "Fddd", "property": "effective masses", "method": {"name": "r²SCAN+rVV10 without spin–orbit coupling or phonons, as the bare bands' conductivity masses, averaged over each edge's carriers at 300 K", "program": "The DFT code and BoltzTraP2 26.3.1"}, "notes": ["A carrier's mass is the harmonic mean over directions.", "The distance to the next band is the least at one k-point, among the states within 0.1 eV of the edge.", "Coordinates of k are in the reciprocal axes of the conventional cell."], "caution": "Some of these results are doubtful; see the notes after them.", "structure": {"origin_choice": 2, "cell": {"a": 5.445, "b": 13.255, "c": 22.777}, "sites": [["Rb", "16g", 0.125, 0.125, 0.4443], ["Pd", "8a", 0.125, 0.125, 0.125], ["Cr", "8b", 0.125, 0.125, 0.625], ["S", "32h", 0.0891, 0.2796, 0.9301]], "relaxed_in": "r²SCAN+rVV10", "starting_structure": "a calculated one from the Alexandria database"}, "values": {"electron_mass_mₑ": 5.1, "electron_masses_by_direction_mₑ": {"along b": 3.5, "along c": 5.2, "along a": 9.4}, "electron_density_of_states_mass_mₑ": 7.1, "effective_density_of_conduction_states_at_300_K_per_cm3": 4.7e+20, "conduction_bottom_at": "Γ", "distance_to_the_next_conduction_band_eV": 0.0, "hole_mass_mₑ": 1.4, "hole_masses_by_direction_mₑ": {"along a": 0.97, "along b": 1.2, "along c": 3.5}, "hole_density_of_states_mass_mₑ": 2.3, "effective_density_of_valence_states_at_300_K_per_cm3": 9e+19, "valence_top_at": "near k = (0.51, 0.01, 0)", "distance_to_the_next_valence_band_eV": 0.0}, "ground_state": {"method": "r²SCAN+rVV10", "program": "dft", "energy_above_hull_meV_per_atom": 115, "magnetic_order": "none"}, "notes_on_the_results": {"notes": ["The gap of these bands, 0.39 eV, is well under HSE06's with spin–orbit coupling, 1.13, but HSE06 can overstate the gaps of such compounds, so either may be the nearer.", "The remaining notes are on the crystal's structure and ground state.", "In r²SCAN+rVV10, a gap as narrow as this crystal's is often half the real one, or less."], "on_the_method": {"known_error": "We have no test on bands as narrow as its electrons', whose masses depend strongly on the functional, and whose real carriers often hop as small polarons."}}, "run_times": {"this_property": ["r²SCAN+rVV10 single point with band energies, 5 runs (16 atoms, 81 k-points): from 13 s (bands at 42 k-points) to 55 s (bands at 320 k-points) on 16 vCPUs (Intel Xeon), summing to 3.1 min.", "r²SCAN+rVV10 single point with band energies (16 atoms, 81 k-points, bands at 2 k-points): 16 s on 4 vCPUs (Intel Xeon).", "BoltzTraP2, band interpolation and Boltzmann transport (16 atoms, 8 bands, 492 irreducible k-points): 7 s on 4 vCPUs (AMD EPYC).", "Together these used 52 vCPU-minutes."]}}